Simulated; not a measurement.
{"formula": "Bi2MoO6", "space_group": "Pca2_1", "property": "infrared spectrum", "method": {"name": "r²SCAN, from the harmonic vibrations at Γ and the Born charges", "program": "dft", "known_error": "In our tests of r²SCAN on 200 measured infrared and Raman lines of 41 crystals, half of the frequencies were within 1.6% and nine in ten within 7%, soft ones worst, but no intensity was compared with a measurement."}, "notes": ["By symmetry, the optical modes are 27A2, seen in Raman spectra alone; and 26A1 + 26B1 + 26B2, seen in both Raman and infrared spectra.", "Only a few kinds of bond are examined in naming a mode's motion, so it may also stretch others.", "The lines are at their harmonic, transverse frequencies. Stability away from Γ wasn't calculated. Intensities are areas, averaged over directions and for a mole of the formula as it's written. A relative one has the largest as 100, and is null where symmetry forbids the line. Brackets give the direction of the field that is absorbed. Only the main shares of the kinetic energy are given.", "r²SCAN can greatly overstate the polar distortion of a salt of Pb or Bi, and the frequencies and the static permittivity may then be well off.", "The values leave out spin–orbit coupling."], "caution": "Some of these results are doubtful; see the notes after them.", "values": {"infrared_active_lines": 78, "strongest_line_cm-1": 719, "its_intensity_km_per_mol": 1589, "total_intensity_km_per_mol": 12323, "highest_polar_longitudinal_frequency_cm-1": 947, "lines": [{"frequency_cm-1": 37, "symmetry": "B1 (∥ a)", "relative_intensity": 0, "raman_active": true, "kinetic_energy": "Bi 95%"}, {"frequency_cm-1": 37, "symmetry": "A1 (∥ c)", "relative_intensity": 0, "raman_active": true, "kinetic_energy": "Bi 91%"}, {"frequency_cm-1": 50, "symmetry": "B2 (∥ b)", "relative_intensity": 0, "raman_active": true, "kinetic_energy": "Bi 44%, O 33%, Mo 24%"}, {"frequency_cm-1": 54, "symmetry": "A2", "relative_intensity": null, "raman_active": true, "kinetic_energy": "Bi 89%"}, {"frequency_cm-1": 63, "symmetry": "B2 (∥ b)", "relative_intensity": 14, "raman_active": true, "kinetic_energy": "Bi 87%"}, {"frequency_cm-1": 66, "symmetry": "B2 (∥ b)", "relative_intensity": 0, "raman_active": true, "kinetic_energy": "Bi 81%, O 18%"}, {"frequency_cm-1": 67, "symmetry": "B1 (∥ a)", "relative_intensity": 12, "raman_active": true, "kinetic_energy": "Bi 47%, Mo 32%, O 21%"}, {"frequency_cm-1": 67, "symmetry": "A1 (∥ c)", "relative_intensity": 3, "raman_active": true, "kinetic_energy": "O 50%, Bi 44%"}, {"frequency_cm-1": 68, "symmetry": "A2", "relative_intensity": null, "raman_active": true, "kinetic_energy": "Bi 97%"}, {"frequency_cm-1": 69, "symmetry": "A2", "relative_intensity": null, "raman_active": true, "kinetic_energy": "Mo 50%, O 30%, Bi 19%", "motion": "shifts MoO₄ groups"}, {"frequency_cm-1": 73, "symmetry": "A1 (∥ c)", "relative_intensity": 6, "raman_active": true, "kinetic_energy": "Bi 60%, Mo 23%, O 17%"}, {"frequency_cm-1": 77, "symmetry": "A1 (∥ c)", "relative_intensity": 0, "raman_active": true, "kinetic_energy": "O 55%, Bi 26%, Mo 18%"}, {"frequency_cm-1": 81, "symmetry": "B2 (∥ b)", "relative_intensity": 0, "raman_active": true, "kinetic_energy": "O 67%, Bi 28%", "motion": "turns MoO₄ groups"}, {"frequency_cm-1": 81, "symmetry": "A2", "relative_intensity": null, "raman_active": true, "kinetic_energy": "Bi 91%"}, {"frequency_cm-1": 82, "symmetry": "B1 (∥ a)", "relative_intensity": 0, "raman_active": true, "kinetic_energy": "Bi 68%, O 21%"}, {"frequency_cm-1": 84, "symmetry": "A2", "relative_intensity": null, "raman_active": true, "kinetic_energy": "Bi 98%"}, {"frequency_cm-1": 88, "symmetry": "B1 (∥ a)", "relative_intensity": 0, "raman_active": true, "kinetic_energy": "Bi 97%"}, {"frequency_cm-1": 94, "symmetry": "A1 (∥ c)", "relative_intensity": 6, "raman_active": true, "kinetic_energy": "Bi 57%, O 27%, Mo 17%"}, {"frequency_cm-1": 95, "symmetry": "B2 (∥ b)", "relative_intensity": 3, "raman_active": true, "kinetic_energy": "O 37%, Mo 36%, Bi 27%", "motion": "shifts MoO₄ groups"}, {"frequency_cm-1": 99, "symmetry": "B2 (∥ b)", "relative_intensity": 16, "raman_active": true, "kinetic_energy": "Bi 38%, O 32%, Mo 30%", "motion": "shifts MoO₄ groups"}, {"frequency_cm-1": 101, "symmetry": "A1 (∥ c)", "relative_intensity": 0, "raman_active": true, "kinetic_energy": "Bi 57%, O 22%, Mo 22%"}, {"frequency_cm-1": 102, "symmetry": "A2", "relative_intensity": null, "raman_active": true, "kinetic_energy": "Bi 90%"}, {"frequency_cm-1": 103, "symmetry": "A2", "relative_intensity": null, "raman_active": true, "kinetic_energy": "Bi 94%"}, {"frequency_cm-1": 126, "symmetry": "A1 (∥ c)", "relative_intensity": 0, "raman_active": true, "kinetic_energy": "O 80%", "motion": "turns MoO₄ groups"}, {"frequency_cm-1": 129, "symmetry": "B1 (∥ a)", "relative_intensity": 0, "raman_active": true, "kinetic_energy": "O 86%", "motion": "turns MoO₄ groups"}, {"frequency_cm-1": 130, "symmetry": "B2 (∥ b)", "relative_intensity": 0, "raman_active": true, "kinetic_energy": "O 71%, Bi 27%", "motion": "turns MoO₄ groups"}, {"frequency_cm-1": 138, "symmetry": "A1 (∥ c)", "relative_intensity": 5, "raman_active": true, "kinetic_energy": "Bi 59%, O 41%"}, {"frequency_cm-1": 140, "symmetry": "A2", "relative_intensity": null, "raman_active": true, "kinetic_energy": "O 83%", "motion": "turns MoO₄ groups"}, {"frequency_cm-1": 149, "symmetry": "B2 (∥ b)", "relative_intensity": 0, "raman_active": true, "kinetic_energy": "Bi 88%"}, {"frequency_cm-1": 151, "symmetry": "A1 (∥ c)", "relative_intensity": 0, "raman_active": true, "kinetic_energy": "O 40%, Bi 39%, Mo 20%"}, {"frequency_cm-1": 155, "symmetry": "B1 (∥ a)", "relative_intensity": 0, "raman_active": true, "kinetic_energy": "Bi 95%"}, {"frequency_cm-1": 157, "symmetry": "B2 (∥ b)", "relative_intensity": 0, "raman_active": true, "kinetic_energy": "Bi 80%, O 16%"}, {"frequency_cm-1": 158, "symmetry": "B1 (∥ a)", "relative_intensity": 0, "raman_active": true, "kinetic_energy": "Bi 97%"}, {"frequency_cm-1": 186, "symmetry": "B2 (∥ b)", "relative_intensity": 6, "raman_active": true, "kinetic_energy": "Mo 55%, O 42%", "motion": "shifts MoO₄ groups"}, {"frequency_cm-1": 190, "symmetry": "A1 (∥ c)", "relative_intensity": 2, "raman_active": true, "kinetic_energy": "Mo 53%, O 47%", "motion": "shifts MoO₄ groups"}, {"frequency_cm-1": 192, "symmetry": "A2", "relative_intensity": null, "raman_active": true, "kinetic_energy": "O 60%, Mo 40%"}, {"frequency_cm-1": 196, "symmetry": "B1 (∥ a)", "relative_intensity": 0, "raman_active": true, "kinetic_energy": "O 55%, Mo 44%", "motion": "shifts MoO₄ groups"}, {"frequency_cm-1": 207, "symmetry": "A1 (∥ c)", "relative_intensity": 0, "raman_active": true, "kinetic_energy": "O 66%, Bi 33%", "motion": "stretches Bi–O"}, {"frequency_cm-1": 210, "symmetry": "A1 (∥ c)", "relative_intensity": 0, "raman_active": true, "kinetic_energy": "O 60%, Bi 36%", "motion": "stretches Bi–O"}, {"frequency_cm-1": 216, "symmetry": "A2", "relative_intensity": null, "raman_active": true, "kinetic_energy": "Mo 57%, O 42%", "motion": "shifts MoO₄ groups"}, {"frequency_cm-1": 218, "symmetry": "B1 (∥ a)", "relative_intensity": 5, "raman_active": true, "kinetic_energy": "Mo 58%, O 39%", "motion": "shifts MoO₄ groups"}, {"frequency_cm-1": 224, "symmetry": "B1 (∥ a)", "relative_intensity": 6, "raman_active": true, "kinetic_energy": "O 85%", "motion": "stretches Bi–O"}, {"frequency_cm-1": 229, "symmetry": "B1 (∥ a)", "relative_intensity": 59, "raman_active": true, "kinetic_energy": "O 91%", "motion": "stretches Bi–O"}, {"frequency_cm-1": 252, "symmetry": "A2", "relative_intensity": null, "raman_active": true, "kinetic_energy": "O 66%, Mo 33%"}, {"frequency_cm-1": 253, "symmetry": "B2 (∥ b)", "relative_intensity": 2, "raman_active": true, "kinetic_energy": "O 89%", "motion": "stretches Bi–O"}, {"frequency_cm-1": 254, "symmetry": "B1 (∥ a)", "relative_intensity": 7, "raman_active": true, "kinetic_energy": "O 79%, Mo 20%", "motion": "stretches Bi–O"}, {"frequency_cm-1": 255, "symmetry": "A1 (∥ c)", "relative_intensity": 0, "raman_active": true, "kinetic_energy": "O 92%", "motion": "stretches Bi–O"}, {"frequency_cm-1": 262, "symmetry": "B2 (∥ b)", "relative_intensity": 0, "raman_active": true, "kinetic_energy": "O 93%", "motion": "stretches Bi–O"}, {"frequency_cm-1": 277, "symmetry": "A1 (∥ c)", "relative_intensity": 62, "raman_active": true, "kinetic_energy": "O 92%", "motion": "stretches Bi–O"}, {"frequency_cm-1": 280, "symmetry": "B1 (∥ a)", "relative_intensity": 2, "raman_active": true, "kinetic_energy": "O 94%", "motion": "turns MoO₄ groups"}, {"frequency_cm-1": 281, "symmetry": "A2", "relative_intensity": null, "raman_active": true, "kinetic_energy": "O 94%", "motion": "stretches Bi–O"}, {"frequency_cm-1": 284, "symmetry": "A1 (∥ c)", "relative_intensity": 12, "raman_active": true, "kinetic_energy": "O 91%", "motion": "bends MoO₄ groups"}, {"frequency_cm-1": 286, "symmetry": "B2 (∥ b)", "relative_intensity": 7, "raman_active": true, "kinetic_energy": "O 92%"}, {"frequency_cm-1": 294, "symmetry": "A2", "relative_intensity": null, "raman_active": true, "kinetic_energy": "O 95%", "motion": "stretches Bi–O"}, {"frequency_cm-1": 299, "symmetry": "B2 (∥ b)", "relative_intensity": 10, "raman_active": true, "kinetic_energy": "O 95%", "motion": "stretches Bi–O"}, {"frequency_cm-1": 300, "symmetry": "A2", "relative_intensity": null, "raman_active": true, "kinetic_energy": "O 88%", "motion": "bends MoO₄ groups"}, {"frequency_cm-1": 300, "symmetry": "B1 (∥ a)", "relative_intensity": 0, "raman_active": true, "kinetic_energy": "O 88%", "motion": "bends MoO₄ groups"}, {"frequency_cm-1": 304, "symmetry": "A2", "relative_intensity": null, "raman_active": true, "kinetic_energy": "O 97%", "motion": "stretches Bi–O"}, {"frequency_cm-1": 306, "symmetry": "B2 (∥ b)", "relative_intensity": 2, "raman_active": true, "kinetic_energy": "O 98%", "motion": "bends MoO₄ groups"}, {"frequency_cm-1": 320, "symmetry": "B1 (∥ a)", "relative_intensity": 9, "raman_active": true, "kinetic_energy": "O 91%", "motion": "bends MoO₄ groups"}, {"frequency_cm-1": 321, "symmetry": "A1 (∥ c)", "relative_intensity": 27, "raman_active": true, "kinetic_energy": "O 88%", "motion": "bends MoO₄ groups"}, {"frequency_cm-1": 328, "symmetry": "A2", "relative_intensity": null, "raman_active": true, "kinetic_energy": "O 85%", "motion": "bends MoO₄ groups"}, {"frequency_cm-1": 333, "symmetry": "B1 (∥ a)", "relative_intensity": 24, "raman_active": true, "kinetic_energy": "O 85%, Mo 15%", "motion": "bends MoO₄ groups"}, {"frequency_cm-1": 344, "symmetry": "A1 (∥ c)", "relative_intensity": 0, "raman_active": true, "kinetic_energy": "O 98%", "motion": "stretches Bi–O"}, {"frequency_cm-1": 345, "symmetry": "A2", "relative_intensity": null, "raman_active": true, "kinetic_energy": "O 92%", "motion": "bends MoO₄ groups"}, {"frequency_cm-1": 352, "symmetry": "B2 (∥ b)", "relative_intensity": 0, "raman_active": true, "kinetic_energy": "O 77%, Mo 23%", "motion": "bends MoO₄ groups"}, {"frequency_cm-1": 364, "symmetry": "B2 (∥ b)", "relative_intensity": 81, "raman_active": true, "kinetic_energy": "O 85%", "motion": "stretches Bi–O"}, {"frequency_cm-1": 364, "symmetry": "A1 (∥ c)", "relative_intensity": 7, "raman_active": true, "kinetic_energy": "O 86%", "motion": "bends MoO₄ groups"}, {"frequency_cm-1": 378, "symmetry": "A1 (∥ c)", "relative_intensity": 0, "raman_active": true, "kinetic_energy": "O 98%", "motion": "stretches Bi–O"}, {"frequency_cm-1": 390, "symmetry": "A1 (∥ c)", "relative_intensity": 0, "raman_active": true, "kinetic_energy": "O 99%", "motion": "stretches Bi–O"}, {"frequency_cm-1": 391, "symmetry": "B1 (∥ a)", "relative_intensity": 0, "raman_active": true, "kinetic_energy": "O 97%", "motion": "bends MoO₄ groups"}, {"frequency_cm-1": 393, "symmetry": "A2", "relative_intensity": null, "raman_active": true, "kinetic_energy": "O 98%", "motion": "bends MoO₄ groups"}, {"frequency_cm-1": 398, "symmetry": "B2 (∥ b)", "relative_intensity": 2, "raman_active": true, "kinetic_energy": "O 95%", "motion": "bends MoO₄ groups"}, {"frequency_cm-1": 402, "symmetry": "B2 (∥ b)", "relative_intensity": 0, "raman_active": true, "kinetic_energy": "O 86%", "motion": "bends MoO₄ groups"}, {"frequency_cm-1": 405, "symmetry": "A1 (∥ c)", "relative_intensity": 0, "raman_active": true, "kinetic_energy": "O 94%", "motion": "bends MoO₄ groups"}, {"frequency_cm-1": 406, "symmetry": "A1 (∥ c)", "relative_intensity": 0, "raman_active": true, "kinetic_energy": "O 87%", "motion": "bends MoO₄ groups"}, {"frequency_cm-1": 407, "symmetry": "B1 (∥ a)", "relative_intensity": 5, "raman_active": true, "kinetic_energy": "O 97%", "motion": "bends MoO₄ groups"}, {"frequency_cm-1": 414, "symmetry": "A2", "relative_intensity": null, "raman_active": true, "kinetic_energy": "O 96%", "motion": "bends MoO₄ groups"}, {"frequency_cm-1": 419, "symmetry": "B2 (∥ b)", "relative_intensity": 0, "raman_active": true, "kinetic_energy": "O 98%", "motion": "stretches Bi–O"}, {"frequency_cm-1": 436, "symmetry": "B1 (∥ a)", "relative_intensity": 12, "raman_active": true, "kinetic_energy": "O 95%", "motion": "stretches Bi–O"}, {"frequency_cm-1": 441, "symmetry": "A2", "relative_intensity": null, "raman_active": true, "kinetic_energy": "O 100%", "motion": "stretches Bi–O"}, {"frequency_cm-1": 442, "symmetry": "A2", "relative_intensity": null, "raman_active": true, "kinetic_energy": "O 100%", "motion": "stretches Bi–O"}, {"frequency_cm-1": 445, "symmetry": "B1 (∥ a)", "relative_intensity": 4, "raman_active": true, "kinetic_energy": "O 98%", "motion": "stretches Bi–O"}, {"frequency_cm-1": 493, "symmetry": "B2 (∥ b)", "relative_intensity": 81, "raman_active": true, "kinetic_energy": "O 95%", "motion": "stretches Bi–O"}, {"frequency_cm-1": 512, "symmetry": "B1 (∥ a)", "relative_intensity": 0, "raman_active": true, "kinetic_energy": "O 97%", "motion": "stretches Bi–O"}, {"frequency_cm-1": 522, "symmetry": "B1 (∥ a)", "relative_intensity": 0, "raman_active": true, "kinetic_energy": "O 98%", "motion": "stretches Bi–O"}, {"frequency_cm-1": 532, "symmetry": "A2", "relative_intensity": null, "raman_active": true, "kinetic_energy": "O 93%", "motion": "stretches Bi–O"}, {"frequency_cm-1": 544, "symmetry": "A2", "relative_intensity": null, "raman_active": true, "kinetic_energy": "O 97%", "motion": "stretches Bi–O"}, {"frequency_cm-1": 585, "symmetry": "B2 (∥ b)", "relative_intensity": 0, "raman_active": true, "kinetic_energy": "O 95%", "motion": "stretches Bi–O"}, {"frequency_cm-1": 614, "symmetry": "B1 (∥ a)", "relative_intensity": 13, "raman_active": true, "kinetic_energy": "O 81%, Mo 18%", "motion": "stretches Mo–O antisymmetrically"}, {"frequency_cm-1": 619, "symmetry": "A2", "relative_intensity": null, "raman_active": true, "kinetic_energy": "O 83%, Mo 17%", "motion": "stretches Mo–O antisymmetrically"}, {"frequency_cm-1": 690, "symmetry": "B1 (∥ a)", "relative_intensity": 6, "raman_active": true, "kinetic_energy": "O 87%", "motion": "stretches Mo–O antisymmetrically"}, {"frequency_cm-1": 692, "symmetry": "B2 (∥ b)", "relative_intensity": 63, "raman_active": true, "kinetic_energy": "O 83%, Mo 16%", "motion": "stretches Mo–O antisymmetrically"}, {"frequency_cm-1": 693, "symmetry": "A2", "relative_intensity": null, "raman_active": true, "kinetic_energy": "O 87%", "motion": "stretches Mo–O antisymmetrically"}, {"frequency_cm-1": 719, "symmetry": "A2", "relative_intensity": null, "raman_active": true, "kinetic_energy": "O 90%", "motion": "stretches Mo–O antisymmetrically"}, {"frequency_cm-1": 719, "symmetry": "B1 (∥ a)", "relative_intensity": 100, "raman_active": true, "kinetic_energy": "O 90%", "motion": "stretches Mo–O antisymmetrically"}, {"frequency_cm-1": 730, "symmetry": "A1 (∥ c)", "relative_intensity": 59, "raman_active": true, "kinetic_energy": "O 92%", "motion": "stretches Mo–O antisymmetrically"}, {"frequency_cm-1": 730, "symmetry": "B2 (∥ b)", "relative_intensity": 0, "raman_active": true, "kinetic_energy": "O 92%", "motion": "stretches Mo–O antisymmetrically"}, {"frequency_cm-1": 777, "symmetry": "A1 (∥ c)", "relative_intensity": 0, "raman_active": true, "kinetic_energy": "O 79%, Mo 21%", "motion": "stretches Mo–O antisymmetrically"}, {"frequency_cm-1": 808, "symmetry": "B2 (∥ b)", "relative_intensity": 0, "raman_active": true, "kinetic_energy": "O 96%", "motion": "stretches Mo–O"}, {"frequency_cm-1": 810, "symmetry": "A1 (∥ c)", "relative_intensity": 17, "raman_active": true, "kinetic_energy": "O 97%", "motion": "stretches Mo–O symmetrically"}, {"frequency_cm-1": 845, "symmetry": "B2 (∥ b)", "relative_intensity": 6, "raman_active": true, "kinetic_energy": "O 81%, Mo 19%", "motion": "stretches Mo–O antisymmetrically"}, {"frequency_cm-1": 857, "symmetry": "A1 (∥ c)", "relative_intensity": 4, "raman_active": true, "kinetic_energy": "O 80%, Mo 20%", "motion": "stretches Mo–O antisymmetrically"}, {"frequency_cm-1": 947, "symmetry": "B1 (∥ a)", "relative_intensity": 0, "raman_active": true, "kinetic_energy": "O 95%", "motion": "stretches Mo–O"}, {"frequency_cm-1": 947, "symmetry": "A2", "relative_intensity": null, "raman_active": true, "kinetic_energy": "O 95%", "motion": "stretches Mo–O"}]}, "structure": {"cell": {"a": 5.54, "b": 16.318, "c": 5.551}, "sites": [["Bi", "4a", 0.0256, 0.0772, 0.0126], ["Bi", "4a", 0.0234, 0.5771, 0.5], ["Mo", "4a", 0.0073, 0.7496, 0.9806], ["O", "4a", 0.0723, 0.6431, 0.8836], ["O", "4a", 0.0816, 0.1445, 0.4004], ["O", "4a", 0.1973, 0.272, 0.7145], ["O", "4a", 0.2228, 0.7713, 0.6375], ["O", "4a", 0.2352, -0.0003, 0.7257], ["O", "4a", 0.2356, 0.4997, 0.211]], "relaxed_in": "r²SCAN", "starting_structure": "a measured one from the Crystallography Open Database"}, "ground_state": {"method": "r²SCAN", "program": "dft", "energy_above_hull_meV_per_atom": 0, "magnetic_order": "none"}, "notes_on_the_results": {"notes": ["The second strongest line, at 493 cm⁻¹, is 81% as strong as the strongest, so a small error could make them change places.", "The Born charges, as means over directions and each element's atoms, are 4.74 for Bi, 6.63 for Mo and −2.68 for O. A line's dipole needn't follow from the mean Born charges, since their principal values run from 5.40 to 7.75 for Mo and from −5.26 to −0.91 for O.", "The remaining notes are on the crystal's structure and ground state.", "Only estimates put some other structures of this formula higher, so one may still be lower. They rest partly on a stored DFT result in the DFT code's r²SCAN+rVV10, shifted by a fit to the scale of the DFT code's r²SCAN, and partly on a structure that a learned potential relaxed, and DFT didn't.", "Without spin–orbit coupling, a wide gap in r²SCAN of an oxide of Bi is typically within about 10% of the measured edge of absorption."]}, "run_times": {"this_property": ["r²SCAN DFPT Γ-point phonons, permittivity and Born charges with their ground state (36 atoms, 32 k-points, further k-points of its own for the field's response): 6.4 min on 16 vCPUs (AMD EPYC)."]}}